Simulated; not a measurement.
{"formula": "Hf3P2", "space_group": "Pnma", "property": "orbital make-up of the electronic states", "method": {"name": "r²SCAN, with Löwdin's projections of the states", "program": "our DFT code", "known_error": "In our tests on 61 crystals, our DFT code and VASP agreed within 0.05 eV on a centre and 1 point on a share nine times in ten, but another choice of orbitals often changes a share by 10 to 60% of itself, and typically moves a centre by 0.1 eV, or by 0.3 for an early metal's d and 0.7 for a metal's p."}, "notes": ["Our DFT code projects the states on free atoms' orbitals, made orthogonal by Löwdin's method, and our own script averages over energy, so counts and shares are approximate.", "A shell's centre is the mean energy of the middle 80% of its filled states, over all its element's atoms, and its marks are the means around their 10% and 90% points. Its count includes its share of the bonds, so a formally empty shell has one too.", "Energies are from the Fermi level, and states are counted down to −17 eV. A shell may have gaps between its marks, so its centre is a mean and needn't be a level. Weight in a distant band can pull a mark far out, and the centre too.", "Densities of states are of both spins, and are converged to about 5%, except beside narrow peaks and in dips. Those at the Fermi level are averaged over about 0.1 eV, so beside a steep edge they take in its tail.", "The rest of the states lies in shells that aren't named, such as most elements' outer s, or in no orbital, as between the atoms. Most metals' empty p shells aren't projected on, so their neighbours' counts and shares take in part of that weight.", "These states are calculated without spin–orbit coupling, which would split Hf 5d."], "structure": {"cell": {"a": 10.174, "b": 3.583, "c": 9.823}, "sites": [["Hf", "4c", 0.0454, 0.25, 0.1269], ["Hf", "4c", 0.216, 0.25, 0.7983], ["Hf", "4c", 0.3745, 0.25, 0.0659], ["P", "4c", 0.307, 0.25, 0.5015], ["P", "4c", 0.4724, 0.25, 0.8222]], "relaxed_in": "r²SCAN", "starting_structure": "a measured one from the Crystallography Open Database"}, "values": {"filled_shells": {"Hf 5d": {"electrons_per_atom": 3.2, "centre_eV": -2.87, "lower_mark_eV": null, "upper_mark_eV": -0.7}, "P 3p": {"electrons_per_atom": 3.7, "centre_eV": -4.45, "lower_mark_eV": -6.3, "upper_mark_eV": -2.8}}, "states_at_the_fermi_level_per_eV_per_atom": 0.41, "mean_states_per_eV_per_atom_in_ranges_from_the_fermi_level": {"−1.5 to 0 eV": 0.53, "−0.3 to 0 eV": 0.32, "0 to 0.3 eV": 0.54, "0 to 1.5 eV": 0.51}, "shares_at_the_fermi_level_percent": {"Hf 5d": 85, "P 3p": 7, "the rest": 8}, "states_at_the_fermi_level_per_eV_per_atom_of_its_element": {"Hf 5d": 0.59, "P 3p": 0.072}}, "ground_state": {"method": "r²SCAN", "program": "our DFT code", "energy_above_hull_meV_per_atom": 0, "magnetic_order": "none"}, "notes_on_the_results": {"notes": ["Part of Hf 5d lies far down, among the s bands, which pull its lower mark down to −8.1 eV, so that isn't given as a value.", "Within 1.5 eV of the Fermi level the density of states, per eV and atom and averaged over about 0.1 eV, is highest (1.01) at −1.40 eV. It stays above half of that from −1.93 to −0.83 eV, which reaches beyond those 1.5 eV. Within 1.5 eV of the Fermi level it is lowest (0.28) at −0.60 eV."]}, "run_times": {"this_property": ["Our DFT code, r²SCAN single point with density of states (20 atoms, 160 k-points, 882-point k-mesh for the density of states): 1.7 min on 16 vCPUs (AMD EPYC)."]}}